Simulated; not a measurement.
{"formula": "Mg3Rh2Au", "space_group": "Cmmm", "property": "Mössbauer parameters", "of": {"nucleus": "197Au"}, "method": {"name": "r²SCAN", "program": "dft", "known_error": "Those of linear gold(I) were 11 to 38% too small, and those of square-planar gold(III) up to 1.9 mm/s off, most of all where the measured one is near zero."}, "notes": ["Spin–orbit coupling is left out, which can move the gradients at and beside Au. In our tests it moved some heavy elements' by next to nothing, and Bi's in Bi₂Se₃ by over half.", "The line was fitted to shifts from −1.47 to +2.45 mm/s, so one outside that range may be further off."], "structure": {"cell": {"a": 4.365, "b": 13.074, "c": 3.245}, "sites": [["Mg", "2a", 0, 0, 0], ["Mg", "4i", 0, 0.3256, 0], ["Rh", "4j", 0, 0.1621, 0.5], ["Au", "2c", 0.5, 0, 0.5]], "relaxed_in": "r²SCAN", "starting_structure": "a calculated one from the Alexandria database"}, "values": {"sites": {"Au": {"isomer_shift_mm_per_s": null, "quadrupole_splitting_mm_per_s": 2.97, "Vzz_1e21_V_per_m2": 28.0, "asymmetry": 0.1, "Vzz_axis": "along c"}}}, "ground_state": {"method": "r²SCAN", "program": "dft", "energy_above_hull_meV_per_atom": 0, "magnetic_order": "none"}, "notes_on_the_results": {"notes": ["The parameters are for atoms at rest. Velocities are for the γ ray of 77.3 keV. The splitting has the sign of eQVzz, for the ground level's tabulated quadrupole moment Q of +547 mb (Stone, IAEA, INDC(NDS)-0833, 2021).", "At Au the isomer shift comes out as +4.18 mm/s.", "By Löwdin's projections in the DFT code, Au's d orbitals hold 9.80 electrons, and dxy + dx²−y² − (dxz + dyz)/2 − dz² is −0.03, with z along the axis of Vzz. These counts move charge from anions to cations, so they compare only between sites with like neighbours, and to about 0.03 electron. A positive imbalance makes Vzz more positive, but uneven p orbitals, which aren't counted, often outweigh it.", "The isomer shift is against a source in Pt, from the density at the nucleus by a straight line that is fitted to the measured shifts of 12 sites. It misses those by nearly a fifth of their range, so the shift isn't given as a value."]}, "run_times": {"this_property": ["r²SCAN single point with electric field gradients (6 atoms, 4,160 k-points): 2.1 min on 4 vCPUs (Intel Xeon).", "r²SCAN single point with electric field gradients on a coarser k-mesh as a check (6 atoms, 1,950 k-points): 35 s on 4 vCPUs (Intel Xeon).", "r²SCAN single point (6 atoms, 972 k-points): 23 s on 4 vCPUs (AMD EPYC).", "Together these used 12 vCPU-minutes."]}}